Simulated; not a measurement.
{"formula": "Na2AlRh2O6", "space_group": "C2/m", "property": "relaxed structure and formation energy", "method": {"name": "r²SCAN", "program": "dft", "known_error": "On oxides and halides in our tests, it missed measured formation enthalpies by 0.07 eV per atom and volumes by 1% on average. Its competing phases and elements may have used any of our builds. Put on one zero, their energies agreed within 0.13 meV per atom in nine of ten, but about one magnetic run in fifty ended in another state."}, "notes": ["A learned potential took the relaxation's first steps, and DFT finished it. No distortion of lower symmetry was looked for, except any that an order of spins or orbitals brings, so the crystal may be unstable against one.", "The hull is built from a list of measured and predicted phases of these elements, in the same method. Most of those were relaxed by a learned potential and then loosely by DFT, which in a few left the potential's cell as it was.", "In our tests the cohesive energies of 22 transition metals missed by 0.4 eV per atom on average, and a compound carries its elements' errors in proportion.", "A label such as O1 counts that element's sites, in the structure's order.", "The formation energy is relative to bcc Na, fcc Al, fcc Rh and O₂ molecules.", "Our list of phases has no other structure of this formula, so none was compared.", "Its gap is called direct or indirect in the zone of the magnetic cell, which is twice as large as the crystal's primitive cell and folds its bands.", "The calculation leaves out spin–orbit coupling, which is strong on Rh, and can change or remove the moments, and with them the order and any gap.", "r²SCAN can choose the wrong magnetic order, or give one to a crystal that really has none."], "caution": "Some of these results are doubtful; see the notes after them.", "structure": {"cell": {"a": 5.252, "b": 8.632, "c": 5.66, "beta": 107.31}, "sites": [["Na", "4g", 0, 0.1774, 0], ["Al", "2c", 0, 0, 0.5], ["Rh", "4h", 0, 0.3413, 0.5], ["O", "4i", 0.2361, 0, 0.2997], ["O", "8j", 0.219, 0.1632, 0.6855]], "relaxed_in": "r²SCAN", "before_relaxation": {"source": "a calculated one from the Alexandria database", "space_group": "C2/m", "cell": {"a": 5.329, "b": 8.749, "c": 5.76, "beta": 107.36}, "sites": [["Na", "4g", 0, 0.1776, 0], ["Al", "2c", 0, 0, 0.5], ["Rh", "4h", 0, 0.3414, 0.5], ["O", "4i", 0.2338, 0, 0.3007], ["O", "8j", 0.2188, 0.1631, 0.6845]]}}, "values": {"formation_energy_eV_per_atom": -1.768, "energy_above_hull_meV_per_atom": 24, "cohesive_energy_eV_per_atom": 4.83, "band_gap_eV": 0.79, "gap_is_direct": true, "least_direct_gap_eV": 0.79, "density_g_per_cm3": 5.08, "volume_Å3_per_atom": 11.13, "magnetic_order": "antiferromagnetic", "kind_of_order_is_decided_in_this_method": false, "net_moment_μB_per_formula_unit": 0.0, "dimensions_of_bonding": 3, "is_polar": false, "nearest_neighbours_Å": {"Al–O": 1.91, "Rh–O": 2.02, "Na–O": 2.35}, "neighbours": {"Na": "6 O (2 at 2.35, 2 at 2.38 and 2 at 2.39 Å) [NaO₆ octahedron, angles 72 to 109°]", "Al": "6 O (2 at 1.91 and 4 at 1.92 Å) [AlO₆ octahedron, angles 86 to 94°]", "Rh": "6 O (2 at 2.02, 2 at 2.04 and 2 at 2.05 Å) and 1 Rh at 2.74 Å [RhO₆ octahedron, angles 80 to 102°]", "O1": "1 Al at 1.91 Å, 2 Rh at 2.04 Å and 2 Na at 2.35 Å", "O2": "1 Al at 1.92 Å, 2 Rh at 2.02 and 2.05 Å and 2 Na at 2.38 and 2.39 Å"}, "shortest_distances_of_other_pairs_Å": {"Na–Na": 2.91, "Al–Rh": 2.95, "Na–Rh": 3.16, "Na–Al": 3.22}, "lowest_mixture_of_other_formulas": [{"formula": "NaRh2O4", "space_group": "Pnma", "share_of_atoms": 0.636, "formation_energy_eV_per_atom": -1.208, "structure_is_from": "the Materials Project"}, {"formula": "NaAlO2", "space_group": "Pna2_1", "share_of_atoms": 0.364, "formation_energy_eV_per_atom": -2.814, "structure_is_from": "the Materials Project"}], "energy_above_that_mixture_meV_per_atom": 24}, "notes_on_the_results": {"notes": ["Through its 6 O, Na shares edges with 3 Na, 2 Al and 4 Rh, and corners with 2 Al and 4 Rh. Through its 6 O, Al shares edges with 4 Na and 6 Rh, and corners with 4 Na. Through its 6 O, Rh shares edges with 4 Na, 3 Al and 3 Rh, and corners with 4 Na.", "The magnetic order is undecided, since the lowest states are too close to rank with confidence.", "The gap depends on the order: in r²SCAN and on the same k-points, another state, with a net moment of 1.0 μB per formula unit, has a gap that is 0.24 eV narrower.", "Without a U, the gap in r²SCAN of a compound with moments on an open d shell can be several times too narrow."]}, "run_times": {"relaxation_and_ground_state": ["The learned potential PET-MAD, first guess at the structure, which DFT may not use (11 atoms): 17 s on 4 vCPUs (AMD EPYC).", "r²SCAN single point, 6 runs (11 atoms): from 13 s (180 k-points, light settings) to 28 s (192 k-points, spin-polarised, light settings) on 4 vCPUs (Intel Xeon), summing to 2.1 min.", "r²SCAN single point, 14 runs (spin-polarised): from 9 s (22 atoms, 96 k-points, light settings) to 32 s (22 atoms, 180 k-points) on 16 vCPUs, summing to 3.5 min.", "r²SCAN relaxation (11 atoms, 180 k-points, spin-polarised, 6 steps): 17 s on 16 vCPUs (Intel Xeon).", "r²SCAN single point (11 atoms, 180 k-points, spin-polarised, light settings): 2.3 min on 4 vCPUs (Intel Xeon).", "r²SCAN single point with band energies, 2 runs (22 atoms, 180 k-points, spin-polarised): 46 s (bands at 74 k-points) and 84 s (bands at 275 k-points) on 16 vCPUs (Intel Xeon).", "Together these used 1.9 vCPU-hours."]}}